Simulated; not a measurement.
{"formula": "Sr2Ni5Cu5", "space_group": "Pmmm", "property": "electric field gradients and quadrupole couplings", "method": {"name": "r²SCAN", "program": "our DFT code", "known_error": "In our tests on 74 crystals, none a known magnet or with a U, 83 quadrupole couplings lay typically 10% from the measured ones, but small ones can be far off, and in four salts with nearly degenerate d orbitals Fe's Mössbauer splittings were mostly 1.6 to 3 times too large."}, "notes": ["The gradients are for atoms at rest. Vzz is the tensor's principal value of largest size. A coupling is the size of eQVzz/h, for the isotope's tabulated quadrupole moment Q (Stone, IAEA, INDC(NDS)-0833, 2021). A site's number counts its element's sites in the structure's order.", "The gradients are those of the magnetic state, whose order, uneven filling of the orbitals or slight distortion can give a site a gradient or an asymmetry that the structure's symmetry forbids. Where it makes a site's atoms differ, the largest is given. An NQR line leaves out the hyperfine field of that order, which would split it."], "caution": "Some of these results are doubtful; see the notes after them.", "values": {"sites": {"Sr1": {"Vzz_1e21_V_per_m2": 4.67, "asymmetry": 0.47, "isotope": "87Sr", "quadrupole_coupling_size_MHz": 34.5, "highest_NQR_line_MHz": 5.64}, "Sr2": {"Vzz_1e21_V_per_m2": 4.39, "asymmetry": 0.03, "isotope": "87Sr", "quadrupole_coupling_size_MHz": 32.4, "highest_NQR_line_MHz": 5.39}, "Ni1": {"Vzz_1e21_V_per_m2": 3.29, "asymmetry": 0.32, "isotope": "61Ni", "quadrupole_coupling_size_MHz": 12.9, "highest_NQR_line_MHz": 6.55}, "Ni2": {"Vzz_1e21_V_per_m2": 2.53, "asymmetry": 0.26, "isotope": "61Ni", "quadrupole_coupling_size_MHz": 9.91, "highest_NQR_line_MHz": 5.01}, "Cu1": {"Vzz_1e21_V_per_m2": -6.31, "asymmetry": 0.75, "Vzz_axis": "along c", "isotope": "63Cu", "quadrupole_coupling_size_MHz": 33.6, "highest_NQR_line_MHz": 18.3}, "Cu2": {"Vzz_1e21_V_per_m2": -5.56, "asymmetry": 0.02, "Vzz_axis": "along a", "isotope": "63Cu", "quadrupole_coupling_size_MHz": 29.6, "highest_NQR_line_MHz": 14.8}, "Cu3": {"Vzz_1e21_V_per_m2": -5.83, "asymmetry": 0.33, "Vzz_axis": "along a", "isotope": "63Cu", "quadrupole_coupling_size_MHz": 31.0, "highest_NQR_line_MHz": 15.8}}}, "structure": {"cell": {"a": 3.939, "b": 5.053, "c": 8.856}, "sites": [["Sr", "1a", 0, 0, 0], ["Sr", "1g", 0, 0.5, 0.5], ["Ni", "1d", 0.5, 0, 0.5], ["Ni", "4v", 0.5, 0.2507, 0.2534], ["Cu", "1f", 0.5, 0.5, 0], ["Cu", "2q", 0, 0, 0.3325], ["Cu", "2r", 0, 0.5, 0.1737]], "relaxed_in": "r²SCAN", "starting_structure": "a calculated one from the Alexandria database"}, "ground_state": {"method": "r²SCAN", "program": "our DFT code", "energy_above_hull_meV_per_atom": 13, "magnetic_order": "antiferromagnetic", "kind_of_order_is_decided_in_this_method": false}, "notes_on_the_results": {"notes": ["By Löwdin's projections, Cu1's d orbitals hold 9.76 electrons, and dxy + dx²−y² − (dxz + dyz)/2 − dz² is +0.03, with z along the axis of Vzz; Cu2's d orbitals hold 9.74 electrons, and dxy + dx²−y² − (dxz + dyz)/2 − dz² is +0.04, with z along the axis of Vzz; Cu3's d orbitals hold 9.76 electrons, and dxy + dx²−y² − (dxz + dyz)/2 − dz² is +0.04, with z along the axis of Vzz. These counts move charge from anions to cations, so they compare only between sites with like neighbours, and to about 0.03 electron. A positive imbalance makes Vzz more positive, but uneven p orbitals, which aren't counted, often outweigh it.", "The gradient at Ni1 and Ni2 is less sure than the known error says. In our repeats of gradients over 0.3 × 10²¹ V/m² that passed our other checks, our DFT code's and VASP's sizes differed by over a quarter at 17 of 48 sites of Ni and 12 of 44 of Ir, against 4% of all others.", "At Sr1, Sr2, Ni1 and Ni2, a coarser mesh of k-points may change the gradient by up to a quarter, or by 0.04 × 10²¹ V/m² where it is small.", "The remaining notes are on the crystal's structure and ground state.", "The magnetic order is undecided, since the lowest states are too close to rank with confidence. DFT often gives a metal weak moments that the real one lacks, so this one's may not be real."]}, "run_times": {"this_property": ["Our DFT code, r²SCAN single point with electric field gradients, 2 runs (24 atoms, spin-polarised): 92 s (280 k-points) and 2.2 min (512 k-points) on 16 vCPUs (AMD EPYC).", "Our DFT code, r²SCAN single point (24 atoms, 280 k-points, spin-polarised): 2.0 min on 16 vCPUs (AMD EPYC).", "Together these used 93 vCPU-minutes."]}}